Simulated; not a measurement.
{"formula": "CeCoIn5", "space_group": "P4/mmm", "property": "relaxed structure and ground state", "method": {"name": "RPBE", "program": "dft", "in_general": "The crystal is relaxed with density functional theory in a plane-wave PAW code, using RPBE, a GGA functional, with spin. DFT starts from a learned potential's guess (PET-MAD or PET-OMat) where that lies near the starting structure, and from the starting structure too where the guess goes far. A few collinear magnetic orders are tried wherever a moment survives, and the relaxation keeps the starting symmetry unless such an order lowers it. All this is at 0 K, for perfectly ordered crystals, without zero-point energy, spin–orbit coupling, a Hubbard U or long-range dispersion forces."}, "notes": ["Ce's 4f electrons are in the valence. Functionals often place such levels poorly, and we haven't tested RPBE on them."], "caution": "Some of these results are doubtful; see the notes after them.", "structure": {"cell": {"a": 4.698, "c": 7.648}, "sites": [["Ce", "1a", 0, 0, 0], ["Co", "1b", 0, 0, 0.5], ["In", "1c", 0.5, 0.5, 0], ["In", "4i", 0, 0.5, 0.3087]], "relaxed_in": "RPBE", "starting_structure": "a measured one from the Crystallography Open Database", "before_relaxation": {"space_group": "P4/mmm", "cell": {"a": 4.601, "c": 7.54}, "sites": [["Ce", "1a", 0, 0, 0], ["Co", "1b", 0, 0, 0.5], ["In", "1c", 0.5, 0.5, 0], ["In", "4i", 0, 0.5, 0.3103]]}}, "values": {"volume_Å3_per_atom": 24.11, "density_g_per_cm3": 7.61, "formation_energy_eV_per_atom": -0.239, "band_gap_eV": 0.0, "magnetic_order": "ferromagnetic", "net_spin_moment_μB_per_formula_unit": 0.85, "largest_atomic_spin_moment_μB": 0.78}, "measured": ["Measured at an unlisted temperature: a = 4.601 Å and c = 7.540 Å (Izvestiya Akademii Nauk SSSR, Metally, page 213, 1989; COD 1524640). The relaxed volume is 5.8% larger. In the measured cell, the relaxed fractional coordinates put every atom within 0.02 Å of its measured place."], "notes_on_the_results": {"notes": ["Relaxed CeCoIn₅: space group P4/mmm, 7 atoms in the primitive cell, 24.11 Å³ per atom, 7.61 g/cm³", "Neighbours: Ce has 12 In (4 at 3.32 and 8 at 3.33 Å). Co has 8 In at 2.77 Å [cube]. In1 has 4 Ce at 3.32 Å and 8 In at 3.33 Å [cuboctahedron]. In2 has 2 Co at 2.77 Å, 7 In (1 at 2.93, 4 at 3.32 and 2 at 3.33 Å) and 2 Ce at 3.33 Å. The shortest Ce–Co distance is 3.82 Å.", "Formation energy: −0.239 eV per atom, from fcc Ce (space group Fm-3m), ferromagnetic hcp Co (space group P6_3/mmc) and tetragonal In (space group I4/mmm).", "Magnetism: undecided, since the lowest states are too close to rank with confidence. One has opposed spins and no net moment, and the results here are for another, which is ferromagnetic, with a net moment of 0.85 μB per formula unit (μ₀M = 0.059 T). The moments within atomic spheres, whose radii are about 0.4 of each atom's shortest bond and so grow with it, are Ce 0.78, Co −0.10 μB.", "This is the lowest state found from eight collinear starts. On the structure relaxed from parallel spins, rougher runs with fewer k-points give the states these energies in meV per Ce, by the share of pairs that are opposed: parallel, 0; all of Co–Co at 4.70 Å, all of Ce–Ce at 4.70 Å and none at 6.64 Å (0.2 μB on Co), +4.2; half of Ce–Ce at 4.70 Å and all at 6.64 Å, +5.8; this order, +7.5. With the full k-points, and relaxed only where that promised a gain, the best other state lies 0.7 meV per Ce higher. The list leaves out further states, from +12.6 up.", "Band gap (RPBE): none, so it is a metal. The density of states at the Fermi level, averaged over about 0.1 eV, is 1.02 per eV per atom. Its spin polarisation is 48%, in favour of the majority spin."]}, "run_times": {"this_calculation": ["RPBE single point, 13 runs: from 9 s (7 atoms, 75 k-points, spin-polarised) to 83 s (14 atoms, 128 k-points, spin-polarised, light settings) on 4 vCPUs, summing to 11 min.", "RPBE single point, 3 runs (spin-polarised, light settings): from 22 s (7 atoms, 216 k-points) to 1.8 min (28 atoms, 54 k-points) on 16 vCPUs, summing to 3.2 min.", "RPBE relaxation (7 atoms, 256 k-points, spin-polarised, 6 steps): 1.8 min on 4 vCPUs (AMD EPYC).", "RPBE single point with band energies (7 atoms, 512 k-points, bands at 144 k-points, spin-polarised): 34 s on 16 vCPUs (Intel Xeon).", "Together these used 1.9 vCPU-hours."]}}